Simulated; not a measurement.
{"formula": "ErPO4", "space_group": "I4_1/amd", "property": "the electronic and static permittivities, Born charges and optical vibrations at Γ", "method": {"name": "the dielectric response, starting from the crystal as relaxed in revPBE", "program": "our DFT code", "run_in": "revPBE", "as_run": ["Our DFT code calculated the response to a field and the vibrations at Γ by perturbation theory in revPBE, for the relaxed crystal."], "by_quantity": ["birefringence: revPBE, of the electrons alone, at long wavelengths; in size", "refractive index: revPBE, of the electrons alone, at long wavelengths"], "in_general": "Perturbation theory gives the electronic permittivity and, except in most magnets, the Born charges. Where it can't take the ground state's functional, another stands in. Harmonic vibrations give the ions' part. Against measurements, r²SCAN's electronic permittivity was typically 5% off (HSE06's 2%), at worst 31% high or 66% low, and the top frequency 3%. Across 120 crystals, r²SCAN's static permittivity was typically 4% off below 20, and 21% above. Our DFT code gives the electrons' response and force constants. A repeat uses VASP. Our own scripts take slopes where runs give only forces or Berry phases, impose symmetry and sum rules, find the modes, and apply Gonze and Lee's formulas.", "caveats": ["Our PAW files hold the 4f electrons of Er in the core, as those of a trivalent ion, so its 4f moments and levels are left out unless a method treats that shell by name."]}, "notes": ["Our DFT code calculated the response to a field and the vibrations at Γ by perturbation theory in revPBE, for the relaxed crystal."], "structure": {"origin_choice": 2, "cell": {"a": 6.984, "c": 6.036}, "sites": [["Er", "4a", 0, 0.75, 0.125], ["P", "4b", 0, 0.25, 0.375], ["O", "16h", 0, 0.0759, 0.2127]], "relaxed_in": "revPBE", "starting_structure": "a measured one from the Crystallography Open Database"}, "values": {"electronic_permittivity": 3.24, "static_permittivity": 9.8, "refractive_index": 1.8, "birefringence": 0.118, "lowest_optical_vibration_at_Γ_in_cm⁻¹": 124, "highest_vibration_at_Γ_without_the_longitudinal_shift_in_cm⁻¹": 1002, "highest_vibration_at_Γ_with_the_longitudinal_shift_in_cm⁻¹": 1126}, "notes_on_the_results": {"notes": ["Electronic permittivity ε∞, with the ions held: 3.10 in the plane of a and b and 3.53 along c, with a mean of 3.24. Well below the gap and above the vibrations, the mean gives a refractive index of 1.800, and the birefringence is 0.118, with the higher index for a field along c.", "Born charges in e, as means over directions: Er +3.95, P +3.65 (principal values +3.29, +3.29 and +4.39), O −1.90 (principal values −2.91, −1.79 and −1.00).", "Static permittivity, with the ions free and the cell held: 9.46 in the plane of a and b and 10.6 along c, with a mean of 9.82. Of the 6.58 that the ions add to the mean, 3.45 comes from the vibration at 174 cm⁻¹ (kinetic energy 47% O, 35% Er and 18% P), 1.94 from that at 245 cm⁻¹ (55% O, 35% Er and 10% P) and 0.55 from that at 931 cm⁻¹ (57% O and 43% P). The polar vibrations' mean frequency, weighted by what each adds and taken over inverse squares, is 210 cm⁻¹.", "Optical vibrations at Γ, without the longitudinal shift, run from 124 to 1002 cm⁻¹, and number 33. The lowest one's kinetic energy is 88% Er, and the highest one's 59% O and 40% P. With the field that a long polar wave brings, the highest frequency in any direction is 1126 cm⁻¹, and that vibration's kinetic energy is 52% O and 48% P."]}, "run_times": {"this_calculation": ["Our DFT code, revPBE DFPT Γ-point phonons, permittivity and Born charges with their ground state (12 atoms, 4×4×4 k-mesh): 97 s on 4 vCPUs (Intel Xeon)."]}}